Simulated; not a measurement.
{"formula": "MgSc2Se4", "space_group": "Fd-3m", "property": "surface energy and band edges", "of": {"face": "(1 0 0)", "terminations": ["half a plane of Mg, with 2 Se at 1.31 Å beneath it as cut", "half a plane of Mg, with 2 Se at 1.31 Å beneath it as cut"]}, "method": {"name": "r²SCAN on a slab, with HSE06 for the band edges that are marked so", "program": "dft", "known_error": "In our tests on ten faces, ionisation energies were on average 0.4 eV off in HSE06 and 0.8 in r²SCAN, and up to 1.1 and 1.7 too low (MgO), and seven faces' affinities 0.3 and 0.4 eV off on average, and up to 0.9 and 1.2; the surface energy is untested."}, "notes": ["The cut leaves half of one plane on each side, and a face that ends in a whole plane can have very different values.", "The cut breaks 6.4 Sc–Se (2.71 Å) and 3.2 Mg–Se (2.57 Å) bonds per nm², for the two new faces together.", "The slab's two sides end in the same planes, but their atoms may lie differently, so its energy and stress are their means, and any pair of numbers has one for each.", "The slab is bare and stoichiometric. A learned potential (PET-OMat) chose its cut and starting positions, from which r²SCAN relaxed it, with its middle held. A reconstruction may have been missed.", "The remaining notes are on the crystal's structure and ground state.", "The gap in r²SCAN is typically 20 to 30% too narrow, by our tests."], "caution": "Some of these results are doubtful; see the notes after them.", "structure": {"origin_choice": 2, "cell": {"a": 11.176}, "sites": [["Mg", "8a", 0.125, 0.125, 0.125], ["Sc", "16d", 0.5, 0.5, 0.5], ["Se", "32e", 0.2575, 0.2575, 0.2575]], "relaxed_in": "r²SCAN", "starting_structure": "a calculated one from the Materials Project", "slab": {"atoms": 84, "thickness_A": 16.8, "surface_cell": {"a": 7.9, "b": 15.81, "gamma": 90.0}}}, "values": {"mean_surface_energy_J_per_m2": 0.51, "ionisation_energy_eV": [5.86, 5.7], "electron_affinity_eV": [4.33, 4.17], "ionisation_energy_hse06_eV": [6.12, 5.96], "electron_affinity_hse06_eV": [4.09, 3.93], "mean_tensile_surface_stress_averaged_over_directions_N_per_m": 1.2, "outer_atoms_move_out_from_slab_middle_A": [{"Mg": -1.44}, {"Mg": -1.69}]}, "ground_state": {"method": "r²SCAN", "program": "dft", "energy_above_hull_meV_per_atom": 0, "magnetic_order": "none"}, "notes_on_the_results": {"notes": ["Relaxing forms new Mg–Se bonds of 2.59 Å in place of severed ones.", "It moves Mg atoms by up to 2.7 Å, so the values are of a face that has rearranged, and may no longer end as it was cut.", "The surface stress isn't converged with thickness: a thinner slab gives 1.4 N/m.", "The remaining notes are on the crystal's structure and ground state.", "Learned potentials relaxed some other structures of this formula and put them higher, and DFT didn't calculate them, so one may still be lower."]}, "run_times": {"this_property": ["The learned potential PET-OMat, first guess at the structure, which DFT may not use (14 atoms): 16 s on 4 vCPUs (AMD EPYC).", "The learned potential PET-OMat, screening and relaxations of candidate slabs, 3 runs (at most 128 atoms): from 75 s (1 face) to 5.0 min (8 faces) on 16 vCPUs (Intel Xeon), summing to 7.8 min.", "r²SCAN single point, 7 runs: from 18 s (56 atoms, 2 k-points, cell with vacuum) to 4.5 min (84 atoms, 28 k-points, cell with vacuum) on 16 vCPUs (AMD EPYC), summing to 12 min.", "r²SCAN single point, 8 runs: from 16 s (14 atoms, 42 k-points) to 86 s (56 atoms, 6 k-points, cell with vacuum) on 4 vCPUs, summing to 6.4 min.", "r²SCAN relaxation in a fixed cell, 5 runs (6 k-points, cell with vacuum): from 38 s (42 atoms, 5 steps) to 2.7 min (84 atoms, 6 steps) on 16 vCPUs (AMD EPYC), summing to 9.6 min.", "r²SCAN relaxation in a fixed cell (56 atoms, 6 k-points, cell with vacuum, 8 steps): 4.0 min on 4 vCPUs (Intel Xeon 6975P-C).", "r²SCAN single point with band energies, 3 runs (6 k-points, cell with vacuum): from 1.8 min (84 atoms, bands at 14 k-points) to 5.4 min (84 atoms, bands at 17 k-points) on 16 vCPUs (AMD EPYC), summing to 9.6 min.", "r²SCAN single point with band energies (14 atoms, 3×3×3 k-mesh, bands at 1 k-point): 8 s on 4 vCPUs (AMD EPYC).", "HSE06 single point (14 atoms, 3×3×3 k-mesh): 13 s on 16 vCPUs (AMD EPYC).", "HSE06 single point, 3 runs (cell with vacuum): from 28 min (56 atoms, 2 k-points) to 34 min (42 atoms, 4 k-points) on 16 vCPUs (AMD EPYC), summing to 96 min.", "Together these used 37 vCPU-hours.", "These runs were for 3 cuts of its faces together."]}}